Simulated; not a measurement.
{"formula": "Gd3AmZr4O14", "space_group": "R-3m", "property": "magnetic ground state among collinear orders", "method": {"name": "r²SCAN", "program": "dft", "known_error": "On compounds of Ce, Yb and the actinides in our tests, it told rightly whether a magnet has a net moment or is an antiferromagnet in 29 of 41, and gave moments to 30 of 43 that have no magnetic order."}, "notes": ["The moments are spins alone, and a site's is that within a sphere whose radius is about 0.4 of its atom's shortest bond.", "The values with spin–orbit coupling rest on a further run, with no atom moved and the spins started along c. All the others leave it out.", "Nearly all the compounds of Am from which the hull is built are copies of like elements' compounds, so a missing competing phase is likelier than usual.", "A partly filled 5f shell has several states in r²SCAN, and a calculation can end in one that is up to 0.1 eV per atom above the lowest, with another gap and another ranking of the magnetic orders. In our tests against measurement, r²SCAN bound trivalent americium too weakly, by about 0.8 eV for each Am atom, and tetravalent by 0.4. So it can make americium divalent where it really isn't.", "The moments on americium are the spins alone, without the orbital moment. In trivalent americium, the usual kind, the orbital moment cancels the spin, so americium may really have no moment.", "r²SCAN puts the filled 5f levels of americium too high and the empty ones too low, so the real gap may be much wider than r²SCAN's, as it was by 1.5 to 2 eV in our tests of three dioxides.", "With spin–orbit coupling a gap in r²SCAN is usually too narrow, so it needn't be nearer the real one than the gap without."], "caution": "Some of these results are doubtful; see the notes after them.", "structure": {"cell": {"a": 7.492, "c": 18.351}, "sites": [["Gd", "9d", 0.5, 0, 0.5], ["Am", "3a", 0, 0, 0], ["Zr", "3b", 0, 0, 0.5], ["Zr", "9e", 0.5, 0, 0], ["O", "6c", 0, 0, 0.1269], ["O", "18h", 0.1413, 0.8587, 0.4456], ["O", "18h", 0.1411, 0.8589, 0.6965]], "relaxed_in": "r²SCAN", "starting_structure": "a guess, made by putting other elements into another crystal's structure, with its cell estimated from like compounds, by learned potentials and a fit to DFT's volumes"}, "values": {"magnetic_order": "ferrimagnetic", "kind_of_order_is_decided_in_this_method": false, "net_moment_μB_per_formula_unit": 15.0, "magnetisation_T": 0.59, "site_moments_μB": {"Gd": 6.85, "Am": -5.43}, "with_spin_orbit": {"sizes_of_spin_moments_μB": {"Gd": 6.82, "Am": 5.24}, "net_spin_moment_μB_per_formula_unit": 15.07}, "without_it_on_the_same_k_points": {"sizes_of_spin_moments_μB": {"Gd": 6.85, "Am": 5.43}, "net_spin_moment_μB_per_formula_unit": 15.0}, "list_of_orders": [{"order": "the ground state's order (spins opposed in none of the Am–Am pairs at 7.49 Å, none of the Gd–Gd pairs at 3.75 Å and all of the Am–Gd pairs at 3.75 Å)", "energy_meV_per_magnetic_atom": -3.6}, {"order": "spins opposed in half of the Am–Am pairs at 7.49 Å, 1/3 of the Gd–Gd pairs at 3.75 Å and 5/6 of the Am–Gd pairs at 3.75 Å", "energy_meV_per_magnetic_atom": -3.5}, {"order": "spins opposed in none of the Am–Am pairs at 7.49 Å, 2/3 of the Gd–Gd pairs at 3.75 Å and 2/3 of the Am–Gd pairs at 3.75 Å", "energy_meV_per_magnetic_atom": -3.5}, {"order": "parallel spins", "energy_meV_per_magnetic_atom": 0}]}, "ground_state": {"method": "r²SCAN", "program": "dft", "energy_above_hull_meV_per_atom": 15}, "notes_on_the_results": {"notes": ["By their coarse meshes of k-points, the list's energies can be several meV off.", "The magnetic order is undecided, since the lowest states are too close to rank with confidence. One of them has opposed spins and no net moment, and the values are for another. Spins are opposed in all of the Am–Gd pairs at 3.75 Å and in none of the Gd–Gd pairs at 3.75 Å.", "This is the lowest state found from ten collinear starts. The list's distances and energies, per Gd or Am atom, are from rougher runs with fewer k-points, on the structure relaxed from parallel spins. With the full k-points, and relaxed only where that promised a gain, this state lies 3.6 meV per Gd or Am atom below parallel spins. Relaxing this order promised next to no gain, so its structure is the one to which the parallel start relaxed. The gap depends on the order: in r²SCAN and on the same k-points, another state, with opposed spins and no net moment, has a gap that is 0.05 eV wider. The list leaves out further states, from −3.4 up."]}}